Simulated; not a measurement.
{"formula": "Ba2MgS3", "space_group": "Pnma", "property": "relaxed structure and formation energy", "method": {"name": "r²SCAN+rVV10", "program": "dft"}, "notes": ["A learned potential took the relaxation's first steps, and DFT finished it. No distortion of lower symmetry was looked for, except any that an order of spins or orbitals brings, so the crystal may be unstable against one.", "The hull is built from a list of measured and predicted phases of these elements, in the same method. Most of those were relaxed by a learned potential and then loosely by DFT, which in a few left the potential's cell as it was.", "A label such as Ba1 counts that element's sites, in the structure's order.", "The formation energy is relative to bcc Ba, hcp Mg and orthorhombic S₈.", "The gap in r²SCAN+rVV10 is typically 20 to 30% too narrow, by our tests."], "values": {"formation_energy_eV_per_atom": -2.186, "energy_above_hull_meV_per_atom": 13, "cohesive_energy_eV_per_atom": 4.77, "band_gap_eV": 2.58, "gap_is_direct": true, "least_direct_gap_eV": 2.58, "density_g_per_cm3": 3.97, "volume_Å3_per_atom": 27.54, "magnetic_order": "none", "dimensions_of_bonding": 3, "is_polar": false, "nearest_neighbours_Å": {"Mg–S": 2.39, "Ba–S": 3.16}, "neighbours": {"Ba1": "7 S at 3.16 to 3.26 Å", "Ba2": "7 S at 3.19 to 3.30 Å", "Mg": "4 S (1 at 2.39, 1 at 2.43 and 2 at 2.48 Å) [MgS₄ tetrahedron, angles 107 to 119°]", "S1": "1 Mg at 2.39 Å and 5 Ba (2 at 3.16, 1 at 3.22 and 2 at 3.30 Å)", "S2": "2 Mg at 2.48 Å (119° apart) and 4 Ba (2 at 3.26 and 2 at 3.28 Å)", "S3": "1 Mg at 2.43 Å and 5 Ba (1 at 3.19, 2 at 3.23 and 2 at 3.25 Å)"}, "shortest_distances_of_other_pairs_Å": {"Ba–Mg": 3.62}, "lowest_mixture_of_other_formulas": [{"formula": "BaS", "space_group": "Fm-3m", "share_of_atoms": 0.667, "formation_energy_eV_per_atom": -2.448, "structure_is_from": "the Materials Project"}, {"formula": "MgS", "space_group": "Fm-3m", "share_of_atoms": 0.333, "formation_energy_eV_per_atom": -1.699, "structure_is_from": "the Materials Project"}], "energy_above_that_mixture_meV_per_atom": 13}, "structure": {"cell": {"a": 12.123, "b": 4.272, "c": 12.76}, "sites": [["Ba", "4c", 0.0104, 0.25, 0.1707], ["Ba", "4c", 0.1695, 0.25, 0.5146], ["Mg", "4c", 0.2532, 0.25, 0.7972], ["S", "4c", 0.1353, 0.25, 0.9476], ["S", "4c", 0.2771, 0.25, 0.2026], ["S", "4c", 0.4429, 0.25, 0.8576]], "relaxed_in": "r²SCAN+rVV10", "before_relaxation": {"source": "a guess, made by putting other elements into another crystal's structure, and relaxing or resizing it with learned potentials", "space_group": "Pnma", "cell": {"a": 12.194, "b": 4.288, "c": 12.835}, "sites": [["Ba", "4c", 0.0106, 0.25, 0.1711], ["Ba", "4c", 0.1694, 0.25, 0.5169], ["Mg", "4c", 0.253, 0.25, 0.7987], ["S", "4c", 0.1355, 0.25, 0.9477], ["S", "4c", 0.2774, 0.25, 0.2041], ["S", "4c", 0.4414, 0.25, 0.8583]]}}, "notes_on_the_results": {"notes": ["Through its 7 S, Ba1 shares edges with 10 Ba and 4 Mg, and corners with 6 Ba and 1 Mg. Through its 7 S, Ba2 shares faces with 2 Ba, edges with 8 Ba and 3 Mg, and corners with 4 Ba and 3 Mg. Through its 4 S, Mg shares edges with 7 Ba, and corners with 4 Ba and 2 Mg (Mg–S–Mg 119°).", "Another structure of this formula, one from OQMD in space group Pnma too but with its atoms arranged differently, lies 13 meV per atom below the crystal. That structure has a formation energy of −2.199 eV per atom and 27.4 Å³ per atom, and is listed with 24 atoms in its primitive cell. On its own mesh of k-points, that structure's gap is 2.6 eV in r²SCAN+rVV10.", "The relaxed crystal is itself among the listed phases, one built by analogy.", "No moments survive from a start with parallel spins.", "The band gap is direct, at Γ."], "on_the_method": {"known_error": "On compounds with a large volume per atom in our tests, it missed measured formation enthalpies by 0.06 eV per atom and volumes by 1.7% on average. Its competing phases and elements may have used any of our builds. Put on one zero, their energies agreed within 0.13 meV per atom in nine of ten, but about one magnetic run in fifty ended in another state."}}, "run_times": {"relaxation_and_ground_state": ["The learned potential PET-MAD, first guess at the structure, which DFT may not use (24 atoms): 15 s on 4 vCPUs (AMD EPYC).", "r²SCAN+rVV10 single point, 2 runs (24 atoms): 13 s (20 k-points, spin-polarised) and 14 s (81 k-points) on 16 vCPUs (AMD EPYC).", "r²SCAN+rVV10 relaxation (24 atoms, 20 k-points, 5 steps): 18 s on 16 vCPUs (AMD EPYC).", "r²SCAN+rVV10 single point with band energies, 2 runs (24 atoms, 20 k-points): 9 s (bands at 4 k-points) and 20 s (bands at 54 k-points) on 16 vCPUs (AMD EPYC).", "Together these used 21 vCPU-minutes."]}}